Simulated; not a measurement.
{"formula": "Li3Nb4O12", "space_group": "P1", "property": "piezoelectric response", "method": {"name": "r²SCAN, from the Berry phases and stresses of strained cells, the Born charges and the vibrations at Γ, at 0 K, with those charges from Berry phases, and with the electronic permittivity in HSE06, in its magnetic order", "program": "dft", "known_error": "In our tests of r²SCAN on three crystals like wurtzite, d₃₃ was 2 to 20% from the measured one, and a soft crystal's coefficients, or those whose electrons' and atoms' parts largely cancel, can be much further off; none of those tests was on a magnet."}, "notes": ["Those differ slightly, which adds to the error of any difference between the runs, and can by itself fail a check.", "Perturbation theory here doesn't take r²SCAN with spin, so the electronic permittivity, on which k² and g rest in part, is HSE06's. In our tests HSE06's electronic permittivity was 5% below the measured one in MnO, and 7 to 25% below PBEsol+U's in four oxides.", "The coefficients are the independent ones of one domain, in Voigt's notation, with x along a and y in the plane of a and b. e is for a held strain, and d for a free crystal. Both change sign in the inverted crystal.", "The remaining notes are on the crystal's structure and ground state.", "Where the moments lie on non-metals, the gap in r²SCAN can be far narrower than a hybrid functional's.", "r²SCAN can choose the wrong magnetic order, or give one to a crystal that really has none."], "caution": "The crystal's structure or ground state is in some doubt; see the notes after the results.", "structure": {"cell": {"a": 5.144, "b": 5.172, "c": 9.713, "alpha": 75.17, "beta": 75.68, "gamma": 60.6}, "sites": [["Li", "1a", 0, 0, 0], ["Li", "1a", 0.2586, 0.2603, 0.241], ["Li", "1a", 0.7342, 0.7717, 0.7417], ["Nb", "1a", 0.0666, 0.1506, 0.6737], ["Nb", "1a", 0.3401, 0.3747, 0.9182], ["Nb", "1a", 0.6148, 0.6181, 0.1674], ["Nb", "1a", 0.8782, 0.8715, 0.404], ["O", "1a", 0.0699, 0.4905, 0.5646], ["O", "1a", 0.0906, 0.7401, 0.82], ["O", "1a", 0.2409, 0.8649, 0.3079], ["O", "1a", 0.3356, 0.106, 0.8185], ["O", "1a", 0.3516, 0.5954, 0.0679], ["O", "1a", 0.4881, 0.89, 0.5723], ["O", "1a", 0.6012, 0.9837, 0.0635], ["O", "1a", 0.6086, 0.2311, 0.3081], ["O", "1a", 0.7254, 0.3588, 0.8178], ["O", "1a", 0.8619, 0.6031, 0.3103], ["O", "1a", 0.8645, 0.0648, 0.5705], ["O", "1a", 0.988, 0.3523, 0.066]], "relaxed_in": "r²SCAN", "starting_structure": "a calculated one from the Materials Project"}, "values": {"largest_longitudinal_e_C_per_m2": 5.07, "largest_longitudinal_d_pC_per_N": 50.4, "largest_shear_d_pC_per_N": 108, "size_of_hydrostatic_d_pC_per_N": 10.6, "largest_longitudinal_g_mV_m_per_N": 92.5, "largest_thickness_coupling_k2_percent": 36.2, "largest_shear_thickness_coupling_k2_percent": 55.5, "largest_clamped_film_e31f_C_per_m2": 5.32, "largest_harvesting_figure_GPa": 44.2, "e_C_per_m2": {"e11": -1.1, "e12": 0.5, "e13": -0.28, "e14": -0.86, "e15": -2.57, "e16": -2.2, "e21": -2.17, "e22": 2.84, "e23": 0.15, "e24": -3.34, "e25": -0.37, "e26": -0.74, "e31": -0.32, "e32": -0.21, "e33": -1.81, "e34": 0.06, "e35": -0.42, "e36": -0.35}, "d_pC_per_N": {"d11": -12.3, "d12": 10.4, "d13": 0.3, "d14": -25.4, "d15": -38.3, "d16": -33.9, "d21": -24.8, "d22": 31.9, "d23": 1.2, "d24": -75.8, "d25": -6.1, "d26": -25.9, "d31": 1.1, "d32": 1.8, "d33": -9.3, "d34": 0.3, "d35": -5.6, "d36": -5.0}}, "ground_state": {"method": "r²SCAN", "program": "dft", "energy_above_hull_meV_per_atom": 87, "magnetic_order": "antiferromagnetic", "kind_of_order_is_decided_in_this_method": false}, "notes_on_the_results": {"notes": ["Elastic constants, with the atoms free and no field: C₁₁ = 163, C₁₂ = 50.9, C₁₃ = 70.0, C₂₂ = 158, C₂₃ = 55.5, C₃₃ = 214, C₄₄ = 51.1, C₅₅ = 62.9 and C₆₆ = 69.3 GPa, among others.", "The longitudinal e is largest in size along (x, y, z) = (0.75, 0.44, 0.49), at −5.07 C/m². Of that, +0.13 comes from the electrons with the atoms held, and −5.20 from the atoms' shifts.", "A plate's most nearly longitudinal thickness vibration has a coupling k² of up to 36.2%, with the plate's normal along (x, y, z) = (0.03, −0.88, 0.48). Along it, the static permittivity with the cell held is 31.2, and the stiffness against stretching is 145 GPa. A shear thickness vibration's k² is up to 55.5%, with the normal along (x, y, z) = (0.45, 0.89, 0.00). Its motion is along (x, y, z) = (0.54, −0.30, 0.79), with an e of 4.80 C/m² in size and a stiffness at zero field of 45.6 GPa. The static permittivity along that normal is 45.8.", "In a film that its substrate holds in the plane, the transverse coefficient e₃₁,f, which is the charge on its faces for a stretch in the plane, is up to 5.32 C/m² in size, with the film's normal along (x, y, z) = (0.65, 0.65, 0.39). With that normal, e₃₁,f is +5.31 C/m² for a stretch along (x, y, z) = (−0.30, 0.69, −0.66), against +1.94 for one across that. Of the +5.31, −0.28 comes from the electrons with the atoms held, and +5.59 from the atoms' shifts. The harvesting figure e₃₁,f²/ε is up to 44.2 GPa, with the normal along (x, y, z) = (0.66, 0.60, 0.46), where e₃₁,f is 5.23 C/m² in size and the film's relative permittivity is 69.9.", "In size, the largest longitudinal d is 50.4 pC/N, along (x, y, z) = (0.00, −0.90, 0.44). The largest voltage coefficient g of a plate with electrodes on its faces, which is d over the free crystal's permittivity, both along its normal, is 92.5 mV m/N, along (x, y, z) = (0.10, −0.74, 0.66). The largest shear coefficient of any cut is 108 pC/N in size, with the field along (x, y, z) = (0.46, 0.89, 0.00), and the shear in a plane that contains the field. The hydrostatic coefficient, which is the polarisation that an equal pressure on all sides gives, is 10.6 pC/N in size.", "A comparison in PBEsol, on the crystal relaxed again, gave no result. In PBEsol the crystal has no gap, so it screens a steady field completely. That relaxation, and any run in PBEsol with phonons or Berry phases, count in this record's times, but not in its values.", "The remaining notes are on the crystal's structure and ground state.", "The crystal's relaxation began in space group R3 with 19 atoms in the primitive cell, and didn't keep that symmetry.", "Against the structure on which the magnetic orders were first compared, the lowest one's relaxation strains the crystal by up to 1.3% and shifts atoms by up to 0.19 Å."]}, "run_times": {"this_property": ["r²SCAN finite-difference Γ-point phonons with their ground state (38 atoms, 60 k-points, spin-polarised): 6.6 h on 16 vCPUs (AMD EPYC).", "r²SCAN single point with Berry-phase polarisation, 128 runs (38 atoms, spin-polarised): from 5.1 min (112 k-points) to 14 min (225 k-points) on 16 vCPUs (AMD EPYC), summing to 15 h.", "HSE06 single point (38 atoms, 24 k-points, spin-polarised): 3.6 min on 16 vCPUs (AMD EPYC).", "HSE06 DFPT permittivity and Born charges with their ground state (38 atoms, 24 k-points, spin-polarised): 1.7 h on 32 vCPUs (AMD EPYC).", "PBEsol single point, 2 runs (spin-polarised): 25 s (38 atoms, 24 k-points) and 83 s (19 atoms, 480 k-points) on 16 vCPUs (AMD EPYC).", "PBEsol relaxation, 2 runs (38 atoms, 54 k-points, spin-polarised, 13 steps): 5.7 to 5.9 min each on 16 vCPUs (AMD EPYC).", "PBEsol relaxation, 2 runs (38 atoms, spin-polarised): 1.9 min (96 k-points, 5 steps) and 4.8 min (240 k-points, 9 steps) on 16 vCPUs (AMD EPYC).", "PBEsol single point (38 atoms, 240 k-points, spin-polarised): 7.0 min on 16 vCPUs (AMD EPYC).", "PBEsol single point (38 atoms, 240 k-points, spin-polarised): 14 min on 32 vCPUs (AMD EPYC).", "PBEsol single point with band energies, 3 runs (19 atoms, 480 k-points, spin-polarised): from 61 s (bands at 63 k-points) to 2.1 min (bands at 595 k-points) on 16 vCPUs (AMD EPYC), summing to 4.3 min.", "Together these used 425 vCPU-hours."]}}